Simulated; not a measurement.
{"formula": "Gd2Ti2O5Te2", "space_group": "I4/mmm", "property": "electric field gradients and quadrupole couplings", "method": {"name": "r²SCAN+rVV10", "program": "dft", "known_error": "In our tests on 74 crystals, none a known magnet or with a U, 83 quadrupole couplings lay typically 10% from the measured ones, but small ones can be far off, and in four salts with nearly degenerate d orbitals Fe's Mössbauer splittings were mostly 1.6 to 3 times too large."}, "notes": ["The gradients are for atoms at rest. Vzz is the tensor's principal value of largest size. A coupling is the size of eQVzz/h, for the isotope's tabulated quadrupole moment Q (Stone, IAEA, INDC(NDS)-0833, 2021). A site's number counts its element's sites in the structure's order.", "Spin–orbit coupling is left out, which can move the gradients at and beside Gd and Te. In our tests it moved some heavy elements' by next to nothing, and Bi's in Bi₂Se₃ by over half.", "The gradient at Gd is less sure than the known error says: in our tests on three metals, Gd's was 0.4 to 1.6 times the measured one.", "The gradients are those of the magnetic state, whose order, uneven filling of the orbitals or slight distortion can give a site a gradient or an asymmetry that the structure's symmetry forbids. Where it makes a site's atoms differ, the largest is given. An NQR line leaves out the hyperfine field of that order, which would split it.", "The remaining notes are on the crystal's structure and ground state.", "Without a U, r²SCAN+rVV10 can turn an insulating oxide or halide with moments into a metal."], "caution": "Some of these results are doubtful; see the notes after them.", "structure": {"cell": {"a": 3.854, "c": 26.71}, "sites": [["Gd", "4e", 0, 0, 0.362], ["Ti", "4e", 0, 0, 0.0672], ["O", "2a", 0, 0, 0], ["O", "8g", 0, 0.5, 0.0832], ["Te", "4e", 0, 0, 0.1938]], "relaxed_in": "r²SCAN+rVV10", "starting_structure": "a calculated one, made by putting other elements into a structure from the Materials Project or the Crystallography Open Database and relaxing it with the learned potential PET-OMat"}, "values": {"sites": {"Gd": {"Vzz_1e21_V_per_m2": 8.21, "asymmetry": 0.0, "isotope": "155Gd", "quadrupole_coupling_size_MHz": 252, "highest_NQR_line_MHz": 126}, "Ti": {"Vzz_1e21_V_per_m2": 2.6, "asymmetry": 0.0, "Vzz_axis": "along c (towards a neighbouring O)", "isotope": "49Ti", "quadrupole_coupling_size_MHz": 15.5, "highest_NQR_line_MHz": 3.33}, "O1": {"Vzz_1e21_V_per_m2": 1.84, "asymmetry": 0.0, "isotope": "17O", "quadrupole_coupling_size_MHz": 1.14, "highest_NQR_line_MHz": 0.341}, "O2": {"Vzz_1e21_V_per_m2": 2.91, "asymmetry": 0.17, "isotope": "17O", "quadrupole_coupling_size_MHz": 1.8, "highest_NQR_line_MHz": 0.538}, "Te": {"Vzz_1e21_V_per_m2": 8.98, "asymmetry": 0.0}}}, "ground_state": {"method": "r²SCAN+rVV10", "program": "dft", "energy_above_hull_meV_per_atom": 49, "magnetic_order": "antiferromagnetic", "kind_of_order_is_decided_in_this_method": false}, "notes_on_the_results": {"notes": ["At Gd, O1, O2 and Te, a coarser mesh of k-points may change the gradient by up to a quarter, or by 0.04 × 10²¹ V/m² where it is small.", "The remaining notes are on the crystal's structure and ground state.", "The magnetic order is undecided, since the lowest states are too close to rank with confidence.", "r²SCAN+rVV10 can choose the wrong magnetic order in a metal."]}, "run_times": {"this_property": ["r²SCAN+rVV10 single point with electric field gradients, 2 runs (22 atoms, spin-polarised): 88 s (225 k-points) and 4.5 min (560 k-points) on 16 vCPUs (Intel Xeon)."]}}